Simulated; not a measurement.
{"formula": "Cu2MnSiTe4", "space_group": "I-42m", "property": "phonon spectrum", "method": {"name": "harmonic phonons by finite displacements in r²SCAN+rVV10", "program": "The DFT code for the forces and phonopy 4.13 for the interpolation, with our own scripts for the force constants and sums", "known_error": "In our tests of r²SCAN on magnetic insulators, mostly with a U, the highest optical frequency at Γ, without any longitudinal shift, was typically 1% from the measured one and at worst 35% (17 crystals), and the entropy, which lacks the spins' part, up to 22% too low (4)."}, "notes": ["The force constants are from frozen waves at 6 distinct wavevectors, on a superlattice that is at least 12 Å across.", "Its magnetic state has less symmetry than its space group, as has any distortion that comes with it, which can split modes, and where it makes two kinds of one named point, the softer is listed.", "The LO–TO splitting is from Born charges and ε∞ found by perturbation theory with PBEsol+U, on the crystal as relaxed in PBEsol+U, with a U of 3.9 eV on Mn, so the longitudinal modes and the highest frequency are less sure than the rest.", "The optical frequencies at Γ are without the shift of the longitudinal modes.", "The sums over the modes are given whether or not the crystal survives to each temperature, and leave out anharmonicity, thermal expansion and the spins' part.", "An instability between the calculated wavevectors could be missed, as could a weak one to a uniform strain.", "The Debye temperature is that of a Debye spectrum with the same mean frequency, and can lie far from the usual one, which rests on the sound waves.", "The dispersion's lines are in the reciprocal axes of the conventional cell, and run from Γ up to the wave that doubles the primitive cell. A point with * is interpolated, which is least sure for the lowest branches, and can make a real mode imaginary. At ζ = 0 the longitudinal modes have their shift for that direction. The moments make some equivalent directions unlike. Each line is only one of those, and its indices don't say which.", "Wavevectors q are in the reciprocal axes of the conventional cell.", "The values leave out spin–orbit coupling.", "The remaining notes are on the crystal's structure and ground state.", "Without a U, the gap in r²SCAN+rVV10 of a compound with moments on an open d shell can be several times too narrow.", "With spin–orbit coupling a gap in r²SCAN+rVV10 is usually too narrow, so it needn't be nearer the real one than the gap without.", "r²SCAN+rVV10 can choose the wrong magnetic order, or give one to a crystal that really has none."], "structure": {"cell": {"a": 6.048, "c": 11.737}, "sites": [["Cu", "4d", 0, 0.5, 0.25], ["Mn", "2a", 0, 0, 0], ["Si", "2b", 0, 0, 0.5], ["Te", "8i", 0.2368, 0.2368, 0.3687]], "relaxed_in": "r²SCAN+rVV10", "starting_structure": "a calculated one from the Materials Project"}, "values": {"has_imaginary_modes": false, "highest_frequency_cm-1": 356, "optical_frequencies_at_gamma_cm-1": [48, 48, 66, 83, 83, 84, 130, 137, 148, 149, 159, 159, 178, 178, 179, 189, 190, 196, 326, 326, 349], "highest_longitudinal_frequency_at_gamma_cm-1": 356, "frequencies_at_zone_boundary_cm-1": {"q = (1/2, 1/2, 0)": [36, 43, 44, 45, 46, 54, 72, 76, 115, 121, 132, 136, 162, 165, 167, 171, 177, 180, 189, 189, 197, 330, 343, 354], "q = (1/2, 0, 1/2)": [42, 45, 56, 58, 62, 73, 77, 87, 97, 108, 119, 139, 153, 156, 173, 173, 180, 180, 186, 194, 196, 333, 335, 343], "q = (0, 0, 1)": [43, 43, 50, 50, 51, 64, 68, 68, 94, 98, 148, 150, 161, 161, 161, 173, 179, 179, 189, 189, 193, 337, 337, 356]}, "dispersion_cm-1": {"(ζ, 0, 0)": {"ζ = 0": [0, 0, 0, 48, 48, 66, 83, 83, 84, 130, 137, 148, 149, 159, 159, 178, 179, 179, 189, 196, 197, 326, 332, 349], "ζ = 1/4*": [27, 33, 48, 48, 57, 63, 79, 81, 87, 123, 131, 145, 149, 159, 163, 178, 180, 181, 188, 195, 197, 328, 334, 345], "ζ = 1/2*": [43, 48, 54, 54, 67, 73, 76, 86, 96, 111, 118, 138, 152, 158, 171, 176, 178, 181, 187, 194, 197, 333, 337, 342], "ζ = 3/4*": [44, 50, 53, 55, 56, 67, 70, 74, 100, 103, 131, 142, 158, 159, 171, 174, 177, 180, 188, 193, 193, 336, 338, 349], "ζ = 1": [43, 43, 50, 50, 51, 64, 68, 68, 94, 98, 148, 150, 161, 161, 161, 173, 179, 179, 189, 189, 193, 337, 337, 356]}, "(ζ, ζ, 0)": {"ζ = 0": [0, 0, 0, 48, 48, 66, 83, 83, 84, 130, 137, 148, 149, 159, 159, 178, 179, 179, 189, 196, 197, 326, 332, 349], "ζ = 1/8*": [17, 21, 38, 49, 52, 64, 80, 81, 86, 126, 134, 147, 149, 160, 160, 178, 179, 180, 189, 193, 199, 329, 332, 347], "ζ = 1/4*": [30, 42, 49, 52, 58, 68, 70, 78, 88, 124, 131, 141, 151, 162, 163, 178, 178, 181, 190, 192, 198, 331, 334, 346], "ζ = 3/8*": [38, 47, 47, 49, 51, 57, 67, 80, 102, 125, 131, 137, 157, 164, 165, 174, 177, 181, 189, 191, 196, 331, 340, 350], "ζ = 1/2": [36, 43, 44, 45, 46, 54, 72, 76, 115, 121, 132, 136, 162, 165, 167, 171, 177, 180, 189, 189, 197, 330, 343, 354]}, "(0, 0, ζ)": {"ζ = 0": [0, 0, 0, 48, 48, 66, 83, 83, 84, 130, 137, 149, 149, 159, 159, 178, 178, 179, 189, 189, 198, 326, 326, 356], "ζ = 1/4*": [14, 14, 26, 48, 49, 64, 81, 81, 81, 130, 139, 143, 155, 159, 159, 178, 178, 178, 189, 189, 197, 328, 328, 356], "ζ = 1/2*": [28, 28, 49, 49, 50, 59, 75, 77, 77, 126, 143, 143, 158, 160, 160, 176, 178, 178, 189, 189, 196, 332, 332, 356], "ζ = 3/4*": [38, 38, 49, 50, 54, 65, 71, 71, 77, 113, 147, 148, 160, 161, 161, 174, 179, 179, 189, 189, 194, 335, 335, 356], "ζ = 1": [43, 43, 50, 50, 51, 64, 68, 68, 94, 98, 148, 150, 161, 161, 161, 173, 179, 179, 189, 189, 193, 337, 337, 356]}}, "density_of_states": {"bin_width_cm-1": 20, "percent_of_modes": [0, 3, 16, 12, 4, 4, 9, 7, 17, 15, 0, 0, 0, 0, 0, 0, 8, 5]}, "mean_frequency_cm-1": 148, "mean_frequency_by_element_cm-1": {"Cu": 129, "Mn": 153, "Si": 311, "Te": 115}, "debye_temperature_of_the_mean_frequency_K": 284, "widest_gap_cm-1": 127, "branch_groups": [{"branches": 21, "range_cm-1": [0, 199], "kinetic_energy_percent": {"Te": 56, "Cu": 29, "Mn": 14}}, {"branches": 3, "range_cm-1": [326, 356], "kinetic_energy_percent": {"Si": 89, "Te": 10}}], "zero_point_energy_meV_per_atom": 27.5, "vibrational_free_energy_meV_per_atom": {"50 K": 26, "100 K": 20, "200 K": -4, "298 K": -39, "600 K": -190, "1000 K": -450}, "vibrational_entropy_J_per_K_mol_atoms": {"50 K": 6.5, "100 K": 15.9, "200 K": 29.8, "298 K": 39.0, "600 K": 55.9, "1000 K": 68.5}, "isochoric_heat_capacity_J_per_K_mol_atoms": {"50 K": 9.9, "100 K": 17.3, "200 K": 22.2, "298 K": 23.6, "600 K": 24.6, "1000 K": 24.8}, "isochoric_specific_heat_at_298_K_J_per_g_K": 0.262, "mean_on_site_force_constant_N_per_m": {"Cu": 72, "Mn": 88, "Si": 171, "Te": 131}, "rms_displacement_along_one_axis_at_298_K_Å": {"Cu": 0.133, "Mn": 0.128, "Si": 0.103, "Te": 0.109}, "rms_displacement_along_one_axis_at_0_K_Å": {"Cu": 0.052, "Mn": 0.052, "Si": 0.051, "Te": 0.04}, "rms_displacement_by_axis_at_298_K_Å": {"Cu": {"c": 0.137, "perpendicular to c": 0.131}, "Mn": {"c": 0.137, "perpendicular to c": 0.123}, "Si": {"c": 0.099, "perpendicular to c": 0.104}, "Te": {"c": 0.108, "perpendicular to c": 0.109}}}, "ground_state": {"method": "r²SCAN+rVV10", "program": "dft", "energy_above_hull_meV_per_atom": 23, "magnetic_order": "antiferromagnetic"}, "notes_on_the_results": {"notes": ["The zone's boundary is listed only where a wave doubles the cell. The softest mode there has 62% of its kinetic energy on Te and 38% on Cu, and moves the atoms mostly perpendicular to c. Cu moves furthest.", "The forces are those of its calculated antiferromagnetic order at 0 K."]}, "run_times": {"this_property": ["r²SCAN+rVV10 single point, 114 runs (spin-polarised): from 31 s (16 atoms, 128 k-points) to 2.6 min (32 atoms, 64 k-points) on 16 vCPUs (AMD EPYC), summing to 2.4 h.", "PBEsol+U single point (16 atoms, 24 k-points, spin-polarised): 20 s on 4 vCPUs (AMD EPYC).", "PBEsol+U single point, 2 runs (16 atoms, spin-polarised): 19 s (98 k-points) and 23 s (120 k-points) on 16 vCPUs (AMD EPYC).", "PBEsol+U relaxation (16 atoms, 60 k-points, spin-polarised, 5 steps): 16 s on 16 vCPUs (AMD EPYC).", "PBEsol+U single point with band energies, 2 runs (16 atoms, 98 k-points, spin-polarised): 23 s (bands at 5 k-points) and 51 s (bands at 102 k-points) on 16 vCPUs (AMD EPYC).", "PBEsol+U DFPT permittivity and Born charges with their ground state (16 atoms, 98 k-points, 196-point k-mesh for the density and further k-points of its own for the field's response, spin-polarised): 4.2 min on 32 vCPUs (AMD EPYC).", "phonopy, phonon spectrum and thermal properties from given force constants (8 atoms): 3 s on 4 vCPUs (AMD EPYC).", "phonopy, phonon density of states from given force constants (8 atoms): 2 s on 4 vCPUs (AMD EPYC).", "phonopy, phonon dispersion from given force constants (8 atoms): 1 s on 4 vCPUs (AMD EPYC).", "Together these used 42 vCPU-hours."]}}